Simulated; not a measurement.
{"formula": "Mg3(PO4)2", "space_group": "P2_1/c", "property": "infrared spectrum", "method": {"name": "r²SCAN, from the harmonic vibrations at Γ and the Born charges", "program": "dft", "known_error": "In our tests of r²SCAN on 200 measured infrared and Raman lines of 41 crystals, half of the frequencies were within 1.6% and nine in ten within 7%, soft ones worst, but no intensity was compared with a measurement."}, "notes": ["By symmetry, the optical modes are 18Ag + 18Bg, seen in Raman spectra alone; and 20Au + 19Bu, seen in infrared spectra alone.", "Only a few kinds of bond are examined in naming a mode's motion, so it may also stretch others.", "The lines are at their harmonic, transverse frequencies. Stability away from Γ wasn't calculated. Intensities are areas, averaged over directions and for a mole of the formula as it's written. A relative one has the largest as 100, and is null where symmetry forbids the line. Brackets give the direction of the field that is absorbed. Only the main shares of the kinetic energy are given.", "The remaining notes are on the crystal's structure and ground state.", "The gap in r²SCAN is typically 20 to 30% too narrow, by our tests."], "structure": {"cell": {"a": 5.899, "b": 4.735, "c": 10.198, "beta": 90.6}, "sites": [["Mg", "2a", 0, 0, 0], ["Mg", "4e", 0.2614, 0.0121, 0.7228], ["P", "4e", 0.2444, 0.5756, 0.903], ["O", "4e", 0.033, 0.7306, 0.8384], ["O", "4e", 0.2249, 0.2454, 0.3957], ["O", "4e", 0.2437, 0.6876, 0.0445], ["O", "4e", 0.442, 0.6911, 0.8231]], "relaxed_in": "r²SCAN", "starting_structure": "a calculated one from the Materials Project"}, "values": {"infrared_active_lines": 39, "strongest_line_cm-1": 1078, "its_intensity_km_per_mol": 1474, "total_intensity_km_per_mol": 7698, "highest_polar_longitudinal_frequency_cm-1": 1187, "lines": [{"frequency_cm-1": 117, "symmetry": "Au (∥ b)", "relative_intensity": 0, "raman_active": false, "kinetic_energy": "O 49%, P 28%, Mg 23%", "motion": "shifts PO₄ groups"}, {"frequency_cm-1": 132, "symmetry": "Ag", "relative_intensity": null, "raman_active": true, "kinetic_energy": "O 64%, P 22%", "motion": "shifts PO₄ groups"}, {"frequency_cm-1": 139, "symmetry": "Bg", "relative_intensity": null, "raman_active": true, "kinetic_energy": "O 58%, Mg 25%, P 17%"}, {"frequency_cm-1": 152, "symmetry": "Bu (⊥ b)", "relative_intensity": 0, "raman_active": false, "kinetic_energy": "O 53%, P 29%, Mg 18%", "motion": "shifts PO₄ groups"}, {"frequency_cm-1": 165, "symmetry": "Ag", "relative_intensity": null, "raman_active": true, "kinetic_energy": "O 57%, Mg 28%"}, {"frequency_cm-1": 186, "symmetry": "Bg", "relative_intensity": null, "raman_active": true, "kinetic_energy": "O 77%, P 15%"}, {"frequency_cm-1": 198, "symmetry": "Au (∥ b)", "relative_intensity": 0, "raman_active": false, "kinetic_energy": "Mg 53%, O 44%"}, {"frequency_cm-1": 206, "symmetry": "Bg", "relative_intensity": null, "raman_active": true, "kinetic_energy": "O 48%, Mg 26%, P 26%", "motion": "shifts PO₄ groups"}, {"frequency_cm-1": 208, "symmetry": "Bu (⊥ b)", "relative_intensity": 0, "raman_active": false, "kinetic_energy": "Mg 52%, O 46%"}, {"frequency_cm-1": 218, "symmetry": "Ag", "relative_intensity": null, "raman_active": true, "kinetic_energy": "O 43%, Mg 32%, P 25%", "motion": "shifts PO₄ groups"}, {"frequency_cm-1": 219, "symmetry": "Bg", "relative_intensity": null, "raman_active": true, "kinetic_energy": "O 56%, Mg 23%, P 21%", "motion": "shifts PO₄ groups"}, {"frequency_cm-1": 220, "symmetry": "Au (∥ b)", "relative_intensity": 2, "raman_active": false, "kinetic_energy": "O 61%, P 26%", "motion": "shifts PO₄ groups"}, {"frequency_cm-1": 225, "symmetry": "Ag", "relative_intensity": null, "raman_active": true, "kinetic_energy": "O 75%, P 18%", "motion": "turns PO₄ groups"}, {"frequency_cm-1": 227, "symmetry": "Au (∥ b)", "relative_intensity": 2, "raman_active": false, "kinetic_energy": "Mg 54%, O 43%"}, {"frequency_cm-1": 262, "symmetry": "Au (∥ b)", "relative_intensity": 0, "raman_active": false, "kinetic_energy": "O 73%, Mg 25%", "motion": "turns PO₄ groups"}, {"frequency_cm-1": 265, "symmetry": "Bu (⊥ b)", "relative_intensity": 13, "raman_active": false, "kinetic_energy": "O 47%, Mg 46%"}, {"frequency_cm-1": 268, "symmetry": "Ag", "relative_intensity": null, "raman_active": true, "kinetic_energy": "O 62%, Mg 35%"}, {"frequency_cm-1": 276, "symmetry": "Bu (⊥ b)", "relative_intensity": 9, "raman_active": false, "kinetic_energy": "Mg 50%, O 47%"}, {"frequency_cm-1": 278, "symmetry": "Bu (⊥ b)", "relative_intensity": 0, "raman_active": false, "kinetic_energy": "Mg 80%, O 17%"}, {"frequency_cm-1": 281, "symmetry": "Au (∥ b)", "relative_intensity": 0, "raman_active": false, "kinetic_energy": "Mg 76%, O 21%", "motion": "stretches Mg–O"}, {"frequency_cm-1": 286, "symmetry": "Bg", "relative_intensity": null, "raman_active": true, "kinetic_energy": "O 57%, Mg 34%"}, {"frequency_cm-1": 291, "symmetry": "Ag", "relative_intensity": null, "raman_active": true, "kinetic_energy": "O 60%, Mg 23%, P 17%"}, {"frequency_cm-1": 295, "symmetry": "Bg", "relative_intensity": null, "raman_active": true, "kinetic_energy": "O 72%, Mg 21%"}, {"frequency_cm-1": 298, "symmetry": "Au (∥ b)", "relative_intensity": 1, "raman_active": false, "kinetic_energy": "Mg 60%, O 32%", "motion": "stretches Mg–O"}, {"frequency_cm-1": 304, "symmetry": "Ag", "relative_intensity": null, "raman_active": true, "kinetic_energy": "O 73%, Mg 24%", "motion": "turns PO₄ groups"}, {"frequency_cm-1": 319, "symmetry": "Bu (⊥ b)", "relative_intensity": 6, "raman_active": false, "kinetic_energy": "Mg 65%, O 33%", "motion": "stretches Mg–O"}, {"frequency_cm-1": 337, "symmetry": "Au (∥ b)", "relative_intensity": 17, "raman_active": false, "kinetic_energy": "Mg 49%, O 48%", "motion": "stretches Mg–O"}, {"frequency_cm-1": 341, "symmetry": "Ag", "relative_intensity": null, "raman_active": true, "kinetic_energy": "Mg 65%, O 25%", "motion": "stretches Mg–O"}, {"frequency_cm-1": 349, "symmetry": "Bg", "relative_intensity": null, "raman_active": true, "kinetic_energy": "O 61%, Mg 36%", "motion": "stretches Mg–O"}, {"frequency_cm-1": 350, "symmetry": "Bu (⊥ b)", "relative_intensity": 12, "raman_active": false, "kinetic_energy": "O 70%, Mg 29%", "motion": "turns PO₄ groups"}, {"frequency_cm-1": 361, "symmetry": "Bg", "relative_intensity": null, "raman_active": true, "kinetic_energy": "O 66%, Mg 27%", "motion": "stretches Mg–O"}, {"frequency_cm-1": 368, "symmetry": "Au (∥ b)", "relative_intensity": 31, "raman_active": false, "kinetic_energy": "Mg 64%, O 32%", "motion": "stretches Mg–O"}, {"frequency_cm-1": 373, "symmetry": "Bu (⊥ b)", "relative_intensity": 23, "raman_active": false, "kinetic_energy": "Mg 58%, O 42%", "motion": "stretches Mg–O"}, {"frequency_cm-1": 379, "symmetry": "Bu (⊥ b)", "relative_intensity": 26, "raman_active": false, "kinetic_energy": "O 57%, Mg 40%", "motion": "stretches Mg–O"}, {"frequency_cm-1": 381, "symmetry": "Au (∥ b)", "relative_intensity": 0, "raman_active": false, "kinetic_energy": "Mg 50%, O 48%", "motion": "stretches Mg–O"}, {"frequency_cm-1": 384, "symmetry": "Ag", "relative_intensity": null, "raman_active": true, "kinetic_energy": "O 51%, Mg 47%", "motion": "stretches Mg–O"}, {"frequency_cm-1": 401, "symmetry": "Bg", "relative_intensity": null, "raman_active": true, "kinetic_energy": "Mg 60%, O 29%"}, {"frequency_cm-1": 413, "symmetry": "Ag", "relative_intensity": null, "raman_active": true, "kinetic_energy": "O 86%", "motion": "bends PO₄ groups"}, {"frequency_cm-1": 418, "symmetry": "Bg", "relative_intensity": null, "raman_active": true, "kinetic_energy": "O 78%, Mg 20%", "motion": "bends PO₄ groups"}, {"frequency_cm-1": 432, "symmetry": "Bu (⊥ b)", "relative_intensity": 18, "raman_active": false, "kinetic_energy": "Mg 66%, O 31%", "motion": "stretches Mg–O"}, {"frequency_cm-1": 438, "symmetry": "Au (∥ b)", "relative_intensity": 0, "raman_active": false, "kinetic_energy": "O 75%, Mg 24%", "motion": "bends PO₄ groups"}, {"frequency_cm-1": 461, "symmetry": "Bu (⊥ b)", "relative_intensity": 4, "raman_active": false, "kinetic_energy": "O 76%, Mg 22%", "motion": "bends PO₄ groups"}, {"frequency_cm-1": 470, "symmetry": "Au (∥ b)", "relative_intensity": 10, "raman_active": false, "kinetic_energy": "Mg 59%, O 36%", "motion": "stretches Mg–O"}, {"frequency_cm-1": 484, "symmetry": "Ag", "relative_intensity": null, "raman_active": true, "kinetic_energy": "O 95%", "motion": "bends PO₄ groups"}, {"frequency_cm-1": 500, "symmetry": "Bg", "relative_intensity": null, "raman_active": true, "kinetic_energy": "O 93%", "motion": "bends PO₄ groups"}, {"frequency_cm-1": 525, "symmetry": "Au (∥ b)", "relative_intensity": 0, "raman_active": false, "kinetic_energy": "O 96%", "motion": "bends PO₄ groups"}, {"frequency_cm-1": 530, "symmetry": "Bu (⊥ b)", "relative_intensity": 14, "raman_active": false, "kinetic_energy": "O 75%, P 23%", "motion": "bends PO₄ groups"}, {"frequency_cm-1": 534, "symmetry": "Au (∥ b)", "relative_intensity": 3, "raman_active": false, "kinetic_energy": "O 71%, P 19%", "motion": "bends PO₄ groups"}, {"frequency_cm-1": 536, "symmetry": "Bu (⊥ b)", "relative_intensity": 5, "raman_active": false, "kinetic_energy": "O 93%", "motion": "bends PO₄ groups"}, {"frequency_cm-1": 570, "symmetry": "Ag", "relative_intensity": null, "raman_active": true, "kinetic_energy": "O 79%, P 17%", "motion": "bends PO₄ groups"}, {"frequency_cm-1": 581, "symmetry": "Bg", "relative_intensity": null, "raman_active": true, "kinetic_energy": "O 78%, P 18%", "motion": "bends PO₄ groups"}, {"frequency_cm-1": 599, "symmetry": "Bu (⊥ b)", "relative_intensity": 12, "raman_active": false, "kinetic_energy": "O 71%, P 24%", "motion": "bends PO₄ groups"}, {"frequency_cm-1": 607, "symmetry": "Au (∥ b)", "relative_intensity": 0, "raman_active": false, "kinetic_energy": "O 81%", "motion": "bends PO₄ groups"}, {"frequency_cm-1": 625, "symmetry": "Ag", "relative_intensity": null, "raman_active": true, "kinetic_energy": "O 80%, P 17%", "motion": "bends PO₄ groups"}, {"frequency_cm-1": 637, "symmetry": "Au (∥ b)", "relative_intensity": 18, "raman_active": false, "kinetic_energy": "O 73%, P 25%", "motion": "bends PO₄ groups"}, {"frequency_cm-1": 644, "symmetry": "Bg", "relative_intensity": null, "raman_active": true, "kinetic_energy": "O 80%", "motion": "bends PO₄ groups"}, {"frequency_cm-1": 646, "symmetry": "Ag", "relative_intensity": null, "raman_active": true, "kinetic_energy": "O 77%, P 23%", "motion": "bends PO₄ groups"}, {"frequency_cm-1": 657, "symmetry": "Bg", "relative_intensity": null, "raman_active": true, "kinetic_energy": "O 77%, P 21%", "motion": "bends PO₄ groups"}, {"frequency_cm-1": 658, "symmetry": "Bu (⊥ b)", "relative_intensity": 3, "raman_active": false, "kinetic_energy": "O 72%, P 22%", "motion": "bends PO₄ groups"}, {"frequency_cm-1": 900, "symmetry": "Bu (⊥ b)", "relative_intensity": 57, "raman_active": false, "kinetic_energy": "O 75%, P 25%", "motion": "stretches P–O"}, {"frequency_cm-1": 906, "symmetry": "Bg", "relative_intensity": null, "raman_active": true, "kinetic_energy": "O 70%, P 30%", "motion": "stretches P–O"}, {"frequency_cm-1": 920, "symmetry": "Ag", "relative_intensity": null, "raman_active": true, "kinetic_energy": "O 76%, P 24%", "motion": "stretches P–O"}, {"frequency_cm-1": 920, "symmetry": "Au (∥ b)", "relative_intensity": 3, "raman_active": false, "kinetic_energy": "O 82%, P 17%", "motion": "stretches P–O"}, {"frequency_cm-1": 981, "symmetry": "Bg", "relative_intensity": null, "raman_active": true, "kinetic_energy": "O 87%", "motion": "stretches P–O"}, {"frequency_cm-1": 983, "symmetry": "Bu (⊥ b)", "relative_intensity": 30, "raman_active": false, "kinetic_energy": "O 85%", "motion": "stretches P–O"}, {"frequency_cm-1": 984, "symmetry": "Ag", "relative_intensity": null, "raman_active": true, "kinetic_energy": "O 80%, P 20%", "motion": "stretches P–O"}, {"frequency_cm-1": 1004, "symmetry": "Au (∥ b)", "relative_intensity": 18, "raman_active": false, "kinetic_energy": "O 75%, P 24%", "motion": "stretches P–O"}, {"frequency_cm-1": 1067, "symmetry": "Ag", "relative_intensity": null, "raman_active": true, "kinetic_energy": "O 58%, P 42%", "motion": "stretches P–O antisymmetrically"}, {"frequency_cm-1": 1073, "symmetry": "Bg", "relative_intensity": null, "raman_active": true, "kinetic_energy": "O 57%, P 43%", "motion": "stretches P–O antisymmetrically"}, {"frequency_cm-1": 1078, "symmetry": "Bu (⊥ b)", "relative_intensity": 100, "raman_active": false, "kinetic_energy": "O 57%, P 43%", "motion": "stretches P–O antisymmetrically"}, {"frequency_cm-1": 1094, "symmetry": "Au (∥ b)", "relative_intensity": 76, "raman_active": false, "kinetic_energy": "O 57%, P 42%", "motion": "stretches P–O antisymmetrically"}, {"frequency_cm-1": 1103, "symmetry": "Bg", "relative_intensity": null, "raman_active": true, "kinetic_energy": "O 57%, P 43%", "motion": "stretches P–O antisymmetrically"}, {"frequency_cm-1": 1105, "symmetry": "Bu (⊥ b)", "relative_intensity": 7, "raman_active": false, "kinetic_energy": "O 56%, P 44%", "motion": "stretches P–O antisymmetrically"}, {"frequency_cm-1": 1106, "symmetry": "Ag", "relative_intensity": null, "raman_active": true, "kinetic_energy": "O 57%, P 42%", "motion": "stretches P–O antisymmetrically"}, {"frequency_cm-1": 1170, "symmetry": "Au (∥ b)", "relative_intensity": 0, "raman_active": false, "kinetic_energy": "O 56%, P 44%", "motion": "stretches P–O antisymmetrically"}]}, "ground_state": {"method": "r²SCAN", "program": "dft", "energy_above_hull_meV_per_atom": 0, "magnetic_order": "none"}, "notes_on_the_results": {"notes": ["The Born charges, as means over directions and each element's atoms, are 2.11 for Mg, 3.23 for P and −1.60 for O. A line's dipole needn't follow from the mean Born charges, since their principal values run from 1.48 to 2.47 for Mg and from −2.38 to −1.02 for O."]}, "run_times": {"this_property": ["r²SCAN DFPT Γ-point phonons, permittivity and Born charges with their ground state (26 atoms, 36 k-points, further k-points of its own for the field's response): 53 s on 16 vCPUs (AMD EPYC)."]}}